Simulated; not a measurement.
{"formula": "Zr3Co2IrGa3", "space_group": "P-62m", "property": "Bader charges", "method": {"name": "r²SCAN, with Bader's analysis of the density", "program": "our DFT code", "known_error": "In our tests on over 100 crystals, our DFT code's and VASP's mean charges of an element differed by 0.01 e in the median, and by about 0.3 e at most, in perchlorates, where our DFT code's match a calculation with all the electrons."}, "notes": ["A Bader charge is not an oxidation state: in a salt it's usually smaller, and in an alloy it also counts how the atoms share the space.", "Our own script averages the atoms' charges, and gives any maximum of the density on a bond between two like atoms of a non-metal or metalloid to those atoms.", "Electrons between the atoms, as in an electride, count as an atom's unless the density has a maximum there.", "The values leave out spin–orbit coupling.", "The remaining notes are on the crystal's structure and ground state.", "r²SCAN puts the magnetic metals Cr, Fe and Co too low in energy beside many of their compounds, so one that has been made can seem unstable, most of all where that element is among its competing phases.", "r²SCAN can give a metal moments that are too large, or that the real one lacks, and can choose the wrong order."], "structure": {"cell": {"a": 7.037, "c": 3.387}, "sites": [["Zr", "3f", 0.4016, 0, 0], ["Co", "2d", "1/3", "2/3", 0.5], ["Ir", "1a", 0, 0, 0], ["Ga", "3g", 0.7253, 0, 0.5]], "relaxed_in": "r²SCAN", "starting_structure": "a calculated one from the Open Quantum Materials Database"}, "values": {"mean_charges_e": {"Zr": 1.53, "Co": -1.24, "Ir": -1.55, "Ga": -0.19}, "mean_basin_volumes_Å3": {"Zr": 14.0, "Co": 17.5, "Ir": 21.6, "Ga": 15.5}}, "ground_state": {"method": "r²SCAN", "program": "our DFT code", "energy_above_hull_meV_per_atom": 33, "magnetic_order": "antiferromagnetic"}, "run_times": {"this_property": ["Our DFT code, r²SCAN single point with Bader charges (9 atoms, 735 k-points, spin-polarised): 57 s on 16 vCPUs (AMD EPYC)."]}}